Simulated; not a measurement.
{"material": "amorphous Si₇₁Mg₂₉ oxynitride with 66% N", "nominal_atomic_percent": {"Mg": 12.69, "N": 37.12, "O": 19.13, "Si": 31.06}, "how_its_cells_were_made": "The learned potential PET-MAD-S 1.6 cooled 6 melts of about 100 atoms (starting temperature 3800 to 4000 K) at 84 to 87 K/ps, with its pressure corrected to DFT's, to 45% of their starting temperature, and then to 300 K in a few ps. VASP, in r²SCAN+rVV10 without spin, then relaxed each glass's atoms and volume at 0 K. Springs kept the hot anions from pairing. So fast a quench leaves more disorder than a real glass has, and the composition may really crystallise or unmix.", "cell": "Number 5 of 6. One cell's values scatter about the glass's.", "atoms_in_the_cell": {"Mg": 12, "N": 36, "O": 18, "Si": 30}, "structure": {"method": "A learned potential's quench, last relaxed in r²SCAN+rVV10 by our DFT code.", "cubic_cell_side_angstrom": 10.297, "positions_angstrom": {"Mg": [[5.16, 1.16, 2.85], [2.21, 0.06, 7.78], [1.02, 5.33, 1.56], [8.66, 0.61, 9.6], [8.28, 7.28, 4.9], [6.08, 3.83, 8.76], [5.89, 6.82, 9.68], [9.05, 8.05, 10.29], [7.05, 3.97, 5.95], [3.7, 3.56, 7.18], [4.18, 9.02, 1.26], [10.03, 10.11, 5.74]], "N": [[7.77, 2.93, 7.55], [4.67, 4.86, 2.62], [0.19, 7.44, 1.58], [1.21, 1.05, 4.67], [8.91, 4.61, 1.7], [8.85, 0.25, 7.59], [5.55, 9.85, 4.14], [8.47, 7.74, 8.37], [7.53, 8.8, 5.92], [2.31, 9.2, 0.68], [9.7, 2.33, 2.78], [6.18, 1.02, 6.46], [7.24, 6.05, 3.41], [3.3, 1.59, 6.55], [9.92, 10.11, 2.65], [2.38, 1.46, 9.62], [3.83, 3.17, 1.07], [1.9, 4.41, 3.18], [2.32, 4.26, 8.52], [0.17, 3.1, 8.2], [1.3, 8.68, 6.69], [0.07, 5.96, 7.48], [5.35, 7.63, 2.59], [4.86, 2.2, 8.76], [5.5, 7.35, 7.74], [8.25, 1.01, 5.09], [5.12, 6.79, 5.0], [3.77, 2.35, 3.84], [3.03, 8.67, 4.25], [7.4, 6.79, 0.72], [0.79, 3.56, 0.54], [8.18, 8.47, 2.93], [7.62, 3.53, 4.1], [4.66, 5.25, 9.7], [2.33, 6.31, 0.41], [8.29, 4.98, 9.12]], "O": [[7.37, 1.08, 2.62], [7.97, 9.7, 0.63], [1.35, 4.08, 5.89], [0.12, 0.33, 10.17], [7.61, 5.91, 6.5], [6.64, 9.65, 8.49], [4.63, 0.68, 0.97], [0.66, 7.92, 9.3], [0.16, 8.24, 4.41], [8.68, 2.55, 10.21], [9.78, 5.34, 4.22], [6.51, 4.13, 0.63], [4.91, 8.41, 9.97], [5.37, 4.69, 6.79], [1.76, 1.22, 1.92], [2.64, 6.74, 8.06], [4.17, 9.9, 7.86], [1.76, 6.41, 5.12]], "Si": [[7.06, 7.38, 2.26], [5.44, 6.07, 3.47], [9.99, 8.43, 2.83], [7.89, 9.07, 7.56], [8.68, 6.2, 7.87], [0.63, 1.13, 3.07], [8.42, 4.79, 3.36], [1.14, 7.38, 7.82], [7.82, 5.18, 0.52], [4.67, 8.39, 4.16], [2.77, 1.59, 4.95], [5.24, 8.82, 8.47], [1.15, 5.03, 4.52], [4.76, 1.13, 7.4], [3.35, 3.63, 2.78], [9.68, 3.11, 1.25], [8.89, 3.36, 8.74], [1.76, 8.05, 5.11], [8.27, 10.04, 2.16], [1.57, 0.38, 0.5], [5.71, 6.33, 6.53], [1.51, 7.76, 0.47], [3.03, 5.71, 9.33], [6.74, 10.15, 5.25], [4.88, 4.49, 0.92], [8.26, 2.05, 3.72], [0.92, 4.45, 7.43], [4.01, 1.83, 10.26], [7.85, 1.4, 6.81], [1.46, 2.98, 9.45]]}}, "density": {"method": "The volume that VASP's r²SCAN+rVV10 gave after the learned potential's quench.", "known_error": "It was 4% from the measured density (root mean square) in 45 oxide glasses and dense films.", "g_per_cm3": 2.93}, "thermal_conductivity": {"method": "Calculated by the harmonic theory of Allen and Feldman, in r²SCAN+rVV10 without spin, by our plane-wave PAW DFT code. That relaxed the cell's atoms again at its volume, to 0.003 eV/Å, and found its force constants by perturbation theory, at 500 eV and Γ. They were interpolated to 4×4×4 wavevectors, with the long-ranged forces of the Born charges. A mode's diffusivity sums its couplings to the others by the heat flux, and we gave that sum's delta function a Gaussian's standard deviation of 1.7 meV, which is four spacings of the lower half of the modes. The modes have Bose–Einstein statistics, and the structure is frozen at every temperature. Anharmonicity, the long free paths of sound waves, any electrons' heat and a film's interfaces are left out.", "known_error": "It usually reads low, and it failed its check on films. For about 55 bulk oxide glasses at room temperature, it gave a median 0.8 of the measured value, and 0.65 to 1.1 for eight in ten. About a quarter of those were measured as diffusivities, which we multiplied by our own heat capacities. For 19 oxide and nitride films the median was 0.8 too, but that range was 0.5 to 1.6, and it predicted the changes between one laboratory's films no better than assuming none. In–Zn and In–Ga–Zn oxides read 0.45 to 0.75, and no oxide of Hf or Zr could be checked. Other temperatures are nearly unchecked, and the cold values can be much lower still, as Si₃N₄'s was at 100 K.", "cautions": ["Some of these results are doubtful; see the notes after them."], "at_300_k_w_per_m_k": 1.22, "along_x_y_and_z_at_300_k_w_per_m_k": [1.07, 1.24, 1.34], "by_temperature_w_per_m_k": {"100 K": 0.482, "150 K": 0.756, "200 K": 0.958, "250 K": 1.11, "300 K": 1.22, "400 K": 1.36, "500 K": 1.45, "600 K": 1.5}, "notes_on_the_results": {"cautions": ["In this cell, halving or doubling the Gaussian changes the value at 100 K by 11%."]}}, "dielectric_response": {"method": "Perturbation theory in r²SCAN+rVV10 by our DFT code, on a shifted 2×2×2 mesh, with the ions' part from the harmonic modes at Γ. One soft mode can dominate that part in a cell.", "known_error": "These weren't themselves checked against measurements. In 356 oxide cells both constants were a median 2% above those of a method in VASP, whose static constant erred by about 25% against measured oxides. That one was 1.6 to 1.8 times too high for five of nine films with much La or Zr, and only 0.4 to 0.6 of the four highest measured constants, those of Nb₂O₅, SrTa₂O₆, LaLuO₃ and a bismuth borate.", "electronic_dielectric_constant": 3.55, "static_dielectric_constant": 9.07, "mean_born_charges_e": {"Mg": 2.1, "N": -2.32, "O": -1.99, "Si": 3.14}}, "run_times": ["r²SCAN+rVV10 relaxation, perturbation theory with a field and Allen–Feldman sums in our DFT code (96 atoms): 343 s on 16 vCPUs (AMD EPYC)."]}